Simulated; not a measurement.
{"formula": "CsBaPSe4", "space_group": "P2_1/m", "property": "electric field gradients and quadrupole couplings", "method": {"name": "r²SCAN+rVV10", "program": "dft", "known_error": "In our tests on 74 crystals, 83 quadrupole couplings of various elements lay typically 10% from the measured ones, and within 25% four times in five, though small ones can be far off."}, "notes": ["The gradients are for atoms at rest. Vzz is the tensor's principal value of largest size. A coupling is the size of eQVzz/h, for the isotope's tabulated quadrupole moment Q (Stone, IAEA, INDC(NDS)-0833, 2021). A site's number counts its element's sites in the structure's order.", "The remaining notes are on the crystal's structure and ground state.", "The gap in r²SCAN+rVV10 is typically 20 to 30% too narrow, by our tests."], "values": {"sites": {"Cs": {"Vzz_1e21_V_per_m2": -6.52, "asymmetry": 0.46, "isotope": "133Cs", "quadrupole_coupling_size_MHz": 0.54, "highest_NQR_line_MHz": 0.113}, "Ba": {"Vzz_1e21_V_per_m2": -6.33, "asymmetry": 0.37, "Vzz_axis": "at 14° to its shortest bond (to Se)", "isotope": "137Ba", "quadrupole_coupling_size_MHz": 36.1, "highest_NQR_line_MHz": 18.5}, "P": {"Vzz_1e21_V_per_m2": 1.29, "asymmetry": 0.23}, "Se1": {"Vzz_1e21_V_per_m2": 43.7, "asymmetry": 0.04}, "Se2": {"Vzz_1e21_V_per_m2": 47.4, "asymmetry": 0.06}, "Se3": {"Vzz_1e21_V_per_m2": 45.9, "asymmetry": 0.03}}}, "structure": {"cell": {"a": 6.774, "b": 7.143, "c": 10.049, "beta": 110.01}, "sites": [["Cs", "2e", 0.1753, 0.25, 0.4094], ["Ba", "2e", 0.2823, 0.25, 0.9672], ["P", "2e", 0.6651, 0.25, 0.7902], ["Se", "2e", 0.8272, 0.25, 0.0256], ["Se", "2e", 0.8845, 0.25, 0.6739], ["Se", "4f", 0.4647, -0.0011, 0.7414]], "relaxed_in": "r²SCAN+rVV10", "starting_structure": "a calculated one from the Open Quantum Materials Database"}, "ground_state": {"method": "r²SCAN+rVV10", "program": "dft", "energy_above_hull_meV_per_atom": 0, "magnetic_order": "none"}, "run_times": {"this_property": ["r²SCAN+rVV10 single point with electric field gradients (14 atoms, 90 k-points): 8 s on 16 vCPUs (AMD EPYC)."]}}